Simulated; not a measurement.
{"formula": "La9ScSn2", "space_group": "P4/mmm", "property": "magnetic ground state among collinear orders", "method": {"name": "r²SCAN", "program": "dft", "known_error": "On metals with no moment on V to Ni or in an f shell in our tests, it told rightly whether a magnet has a net moment or is an antiferromagnet in 4 of 7, gave moments to 7 of 18 that have no magnetic order, and made weak magnets' moments several times too large. Its competing phases and elements may have used any of our builds. Put on one zero, their energies agreed within 0.13 meV per atom in nine of ten, but about one magnetic run in fifty ended in another state."}, "notes": ["The moments are spins alone, and a site's is that within a sphere whose radius is about 0.4 of its atom's shortest bond.", "A label such as La2 counts that element's sites, in the structure's order.", "The values with spin–orbit coupling rest on a further run, with no atom moved and the spins started along c. All the others leave it out."], "caution": "Some of these results are doubtful; see the notes after them.", "values": {"magnetic_order": "antiferromagnetic", "kind_of_order_is_decided_in_this_method": true, "net_moment_μB_per_formula_unit": 0.0, "site_moments_μB": {"La2": [0.2, -0.2], "La3": [0.33, -0.33], "La4": [0.06, -0.06], "Sn": [0.06, -0.06]}, "with_spin_orbit": {"sizes_of_spin_moments_μB": {"La": {"from": 0.0, "to": 0.33}}}, "without_it_on_the_same_k_points": {"sizes_of_spin_moments_μB": {"La": {"from": 0.0, "to": 0.33}}}, "list_of_orders": [{"order": "spins opposed in none of the La3–La3 pairs at 5.07 Å and all at 10.28 Å (0.3 μB on only half of the La)", "energy_meV_per_magnetic_atom": -13.7}, {"order": "spins opposed in 1/5 of the La3–La3 pairs at 5.07 Å and all at 10.28 Å (0.3 μB on only half of the La)", "energy_meV_per_magnetic_atom": -11.0}, {"order": "no moments", "energy_meV_per_magnetic_atom": 0}]}, "structure": {"cell": {"a": 5.075, "c": 15.405}, "sites": [["La", "1a", 0, 0, 0], ["La", "2e", 0, 0.5, 0.5], ["La", "2g", 0, 0, 0.3331], ["La", "4i", 0, 0.5, 0.1707], ["Sc", "1c", 0.5, 0.5, 0], ["Sn", "2h", 0.5, 0.5, 0.3368]], "relaxed_in": "r²SCAN", "starting_structure": "a calculated one from the Alexandria database"}, "ground_state": {"method": "r²SCAN", "program": "dft", "energy_above_hull_meV_per_atom": 44}, "notes_on_the_results": {"notes": ["By their coarse meshes of k-points, the list's energies can be several meV off.", "Spins are parallel out to 10.15 Å, and opposed in all of the La3–La3 pairs at 10.26 Å and in none of the La2–La2 pairs at 10.77 Å. The spins form (001) layers 2.6 to 10.3 Å apart, three up and three down. DFT often gives a metal weak moments that the real one lacks, so this one's may not be real.", "This is the lowest state found from 14 collinear starts. The list's distances and energies, per magnetic atom, are from rougher runs with fewer k-points, on the structure relaxed from parallel spins. The order that ends lowest has none at 5.07 Å and all at 10.28 Å opposed. With the two compared states relaxed and with the full k-points, this state lies 17.0 meV per magnetic atom below the state without moments. The atoms that count as magnetic here are 4/9 of the La."]}}